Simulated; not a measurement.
{"formula": "ZrRhIn", "space_group": "Pnma", "property": "optical response and colour of a metal", "method": {"name": "r²SCAN", "program": "dft", "known_error": "In our tests on 21 metals, its reflectance near 633 nm missed the measured one by 4 percentage points in the median, but by 19 to 28 in copper, TiN and AuAl₂, and in an earlier test by 38 in VN."}, "notes": ["The spectrum is that of independent particles, without local fields or spin–orbit coupling. The free electrons' damping isn't calculated, but taken as 0.1 eV. The transitions between bands are smeared by 0.1 eV, and their lifetimes, which would smooth peaks and dips, are left out.", "A reflectance is a flat surface's at normal incidence, and the colour is that of its mirror reflection in daylight. They and ε are means over polarisations. The film is free-standing and has that mean ε, and the sunlight is AM1.5G. The sphere is far smaller than the wavelength, and a value for a range is a mean over photon energy.", "The lowest plasmon is taken as the first energy at which ε₁ rises through zero with an ε₂ under 2, or under 5 if that zero is sharp. The strongest peak of energy loss can lie far higher. Over 8 eV ε₁ often grazes zero, so the plasmon can be many eV wide, and another zero could have counted. Its energy hasn't been tested against measurement."], "structure": {"cell": {"a": 6.61, "b": 4.462, "c": 7.875}, "sites": [["Zr", "4c", 0.0178, 0.25, 0.1737], ["Rh", "4c", 0.2242, 0.25, 0.8986], ["In", "4c", 0.1427, 0.25, 0.5672]], "relaxed_in": "r²SCAN", "starting_structure": "a calculated one from the Alexandria database"}, "values": {"unscreened_plasma_energy_of_free_electrons_eV": 3.07, "least_unscreened_plasma_energy_over_polarisations_eV": 2.6, "polarisation_of_plasmon_and_onset": "along b", "lowest_plasmon_eV": 13.93, "interband_onset_eV": null, "reflectance_percent": {"450 nm": 51, "550 nm": 53, "633 nm": 53, "650 nm": 54}, "permittivity_at_633_nm": {"ε1": 2.5, "ε2": 22}, "interband_ε2": {"0.5 eV": 55, "0.75 eV": 45, "1 eV": 39, "1.25 eV": 27, "1.5 eV": 28, "2 eV": 22, "3 eV": 16, "5 eV": 10}, "colour_CIELAB": {"L*": 78, "a*": 0, "b*": 2, "C*": 2}, "sunlight_absorbed_by_an_opaque_piece_percent": 43, "daylight_through_a_10_nm_film_percent": 22, "width_of_hyperbolic_range_eV": 0.0, "absorption_of_a_small_sphere_in_water_um2_per_um3": {"400 to 700 nm": 13, "700 to 1350 nm": 4.8}, "mean_interband_ε2_from_800_to_2500_nm": 37}, "ground_state": {"method": "r²SCAN", "program": "dft", "energy_above_hull_meV_per_atom": 50, "magnetic_order": "none"}, "notes_on_the_results": {"notes": ["The free electrons' plasma energy is 3.07 eV (3.2 along a, 3.3 along b and 2.6 along c). The plasmon is given for light polarised along b, where the crystal conducts best. That polarisation's ε₁ first rises through zero at 1.36 eV, but with an ε₂ of 19 that is too damped to count as a plasmon. The lowest zero that is sharp, or has little loss, is the plasmon at 13.93 eV.", "For light polarised along b, the ε₂ of the transitions between bands is already over 1 at 0.3 eV, the lowest energy that is looked at, so no onset is given. A clear window, in which it stays under 1 just above the plasmon, is looked for only where the plasmon lies under 5 eV.", "At 633 nm, by axis, ε is −5.8 + 24i along a, 5.0 + 14i along b and 8.4 + 28i along c. Depending on the polarisation, it reflects 62% along a, 43% along b and 55% along c, a contrast of 19 points.", "The absorption of a small sphere of it in water has no strong, clear peak between 0.5 and 5 eV, but rises to 52 μm² per μm³ by 5 eV. The sphere's plasmon needs ε₁ near −3.5 and a small ε₂.", "From 1.50 eV to 3.27 eV, ε₁ is negative for one polarisation and positive for another, and that is the widest of several such stretches. But to count as hyperbolic it has to be larger in size than ε₂ in both, and no such range is 0.05 eV wide. Within that stretch it comes nearest at 2.24 eV, where ε is −6.0 + 19i along a, 6.4 + 16i along b and 3.2 + 25i along c.", "The remaining notes are on the crystal's structure and ground state.", "Another structure of this formula, one built by analogy with a form of ZrRhGa, in space group P-62m, lies 22 meV per atom below the crystal."]}, "run_times": {"this_property": ["r²SCAN single point with independent-particle optics (12 atoms, 280 k-points, 140-point k-mesh for the optics, 194 bands, k·p interpolation between the k-points): 2.7 min on 4 vCPUs (Intel Xeon)."]}}